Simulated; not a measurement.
{"formula": "V3MoRu2", "space_group": "P4/mmm", "property": "Bader charges", "method": {"name": "r²SCAN, with Bader's analysis of the density", "program": "our DFT code", "known_error": "In our tests on over 100 crystals, our DFT code's and VASP's mean charges of an element differed by 0.01 e in the median, and by about 0.3 e at most, in perchlorates, where our DFT code's match a calculation with all the electrons."}, "notes": ["Sites are numbered by element in the order of the structure's list, and are given only where an element's atoms differ by 0.05 e or more.", "A Bader charge is not an oxidation state: in a salt it's usually smaller, and in an alloy it also counts how the atoms share the space.", "Our own script averages the atoms' charges, and gives any maximum of the density on a bond between two like atoms of a non-metal or metalloid to those atoms.", "Electrons between the atoms, as in an electride, count as an atom's unless the density has a maximum there.", "The remaining notes are on the crystal's structure and ground state.", "r²SCAN can give a metal moments that are too large, or that the real one lacks, and can choose the wrong order."], "caution": "The crystal's structure or ground state is in some doubt; see the notes after the results.", "structure": {"cell": {"a": 3.008, "c": 9.067}, "sites": [["V", "1a", 0, 0, 0], ["V", "2g", 0, 0, 0.3351], ["Mo", "1d", 0.5, 0.5, 0.5], ["Ru", "2h", 0.5, 0.5, 0.1653]], "relaxed_in": "r²SCAN", "starting_structure": "a calculated one from the Alexandria database"}, "values": {"mean_charges_e": {"V": 0.97, "Mo": -0.58, "Ru": -1.16}, "charges_of_unlike_sites_e": {"V1": 1.12, "V2": 0.89}, "mean_basin_volumes_Å3": {"V": 9.7, "Mo": 16.8, "Ru": 18.1}}, "ground_state": {"method": "r²SCAN", "program": "our DFT code", "energy_above_hull_meV_per_atom": 23, "magnetic_order": "ferromagnetic"}, "notes_on_the_results": {"notes": ["The remaining notes are on the crystal's structure and ground state.", "Another structure of this formula, one from Alexandria in space group Cmmm, lies 17 meV per atom below the crystal."]}, "run_times": {"this_property": ["Our DFT code, r²SCAN single point with Bader charges (6 atoms, 1,024 k-points, spin-polarised): 74 s on 4 vCPUs (Intel Xeon)."]}}